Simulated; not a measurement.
{"formula": "Sc6Pd5", "space_group": "Cmmm", "property": "relaxed structure and formation energy", "method": {"name": "r²SCAN", "program": "dft", "known_error": "On alloys and other crystals with few anions or none in our tests, it missed measured formation enthalpies by 0.05 eV per atom and volumes by 1.5% on average. Its competing phases and elements may have used any of our builds. Put on one zero, their energies agreed within 0.13 meV per atom in nine of ten, but about one magnetic run in fifty ended in another state."}, "notes": ["A learned potential took the relaxation's first steps, and DFT finished it. No distortion of lower symmetry was looked for, except any that an order of spins or orbitals brings, so the crystal may be unstable against one.", "The hull is built from a list of measured and predicted phases of these elements, in the same method. Most of those were relaxed by a learned potential and then loosely by DFT, which in a few left the potential's cell as it was.", "In our tests the cohesive energies of 22 transition metals missed by 0.4 eV per atom on average, and a compound carries its elements' errors in proportion.", "The states at the Fermi level are averaged over about 0.1 eV.", "A label such as Sc1 counts that element's sites, in the structure's order.", "The formation energy is relative to hcp Sc (ferromagnetic in r²SCAN, unlike the real metal; the moments lower that metal by about 40 meV per Sc atom) and fcc Pd (ferromagnetic in r²SCAN, unlike the real metal; the moments lower that metal by about 10 meV per Pd atom).", "Our list of phases has no other structure of this formula, so none was compared."], "values": {"formation_energy_eV_per_atom": -0.795, "energy_above_hull_meV_per_atom": 46, "cohesive_energy_eV_per_atom": 4.86, "band_gap_eV": 0.0, "states_at_fermi_level_per_eV_per_atom": 0.57, "unenhanced_sommerfeld_coefficient_mJ_per_K2_per_mol_of_atoms": 1.34, "density_g_per_cm3": 6.35, "volume_Å3_per_atom": 19.06, "magnetic_order": "none", "dimensions_of_bonding": 3, "is_polar": false, "nearest_neighbours_Å": {"Sc–Pd": 2.81}, "neighbours": {"Sc1": "6 Pd (2 at 2.84, 2 at 2.85 and 2 at 2.90 Å) and 6 Sc (1 at 3.21, 4 at 3.23 and 1 at 3.35 Å)", "Sc2": "7 Pd at 2.81 to 2.85 Å and 6 Sc (3 at 3.23, 1 at 3.32 and 2 at 3.33 Å)", "Pd1": "8 Sc (4 at 2.81 and 4 at 2.85 Å) and 4 Pd at 3.30 Å", "Pd2": "8 Sc (2 at 2.84, 4 at 2.85 and 2 at 2.90 Å) and 6 Pd (2 at 3.19, 2 at 3.28 and 2 at 3.30 Å)", "Pd3": "8 Sc (4 at 2.82, 2 at 2.83 and 2 at 2.84 Å) and 4 Pd (2 at 3.21 and 2 at 3.28 Å) [distorted anticuboctahedron]"}, "lowest_mixture_of_other_formulas": [{"formula": "ScPd", "space_group": "Pm-3m", "share_of_atoms": 0.727, "formation_energy_eV_per_atom": -0.908, "structure_is_from": "the Materials Project"}, {"formula": "Sc2Pd", "space_group": "Fd-3m", "share_of_atoms": 0.273, "formation_energy_eV_per_atom": -0.662, "structure_is_from": "the Materials Project"}], "energy_above_that_mixture_meV_per_atom": 46}, "structure": {"cell": {"a": 4.615, "b": 13.86, "c": 6.557}, "sites": [["Sc", "4k", 0, 0, 0.2554], ["Sc", "8n", 0, 0.3366, 0.2534], ["Pd", "2b", 0.5, 0, 0], ["Pd", "4i", 0, 0.1705, 0], ["Pd", "4j", 0, 0.1694, 0.5]], "relaxed_in": "r²SCAN", "before_relaxation": {"source": "a calculated one from the Alexandria database", "space_group": "Cmmm", "cell": {"a": 4.671, "b": 13.98, "c": 6.509}, "sites": [["Sc", "4k", 0, 0, 0.2552], ["Sc", "8n", 0, 0.3374, 0.2536], ["Pd", "2b", 0.5, 0, 0], ["Pd", "4i", 0, 0.1712, 0], ["Pd", "4j", 0, 0.1695, 0.5]]}}, "notes_on_the_results": {"notes": ["The relaxed crystal is itself among the listed phases, one from Alexandria.", "No lower state came from starting with parallel spins."]}, "run_times": {"relaxation_and_ground_state": ["The learned potential PET-MAD, first guess at the structure, which DFT may not use (11 atoms): 16 s on 4 vCPUs (AMD EPYC).", "r²SCAN single point, 5 runs (11 atoms): from 10 s (160 k-points, light settings) to 25 s (432 k-points) on 4 vCPUs (AMD EPYC), summing to 92 s.", "r²SCAN relaxation, 2 runs (11 atoms): 12 s (200 k-points, 5 steps) and 14 s (432 k-points, 4 steps) on 16 vCPUs (AMD EPYC).", "r²SCAN single point with band energies (11 atoms, 192 k-points, bands at 188 k-points): 14 s on 16 vCPUs (AMD EPYC).", "Together these used 18 vCPU-minutes."]}}